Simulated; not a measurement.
{"formula": "Sc6Fe2Cu", "space_group": "Immm", "property": "magnetic ground state among collinear orders", "method": {"name": "r²SCAN", "program": "dft", "known_error": "On metals of V to Ni other than oxides and halides in our tests, it told rightly whether a magnet has a net moment or is an antiferromagnet in 82 of 96, made strong magnets' net moments 14% too large on average, and gave moments to 13 of 22 that have no magnetic order. Its competing phases and elements may have used any of our builds. Put on one zero, their energies agreed within 0.13 meV per atom in nine of ten, but about one magnetic run in fifty ended in another state."}, "notes": ["The moments are spins alone, and a site's is that within a sphere whose radius is about 0.4 of its atom's shortest bond.", "A label such as Sc1 counts that element's sites, in the structure's order.", "Moments that are too large can reverse the polarisation's sign, as they do in iron.", "r²SCAN puts the magnetic metals Cr, Fe and Co too low in energy beside many of their compounds, so one that has been made can seem unstable, most of all where that element is among its competing phases.", "In our tests r²SCAN made most magnetic metals' net moments too large, a few by over half. A weak moment can be several times too large, and even a large one may not be real."], "caution": "Some of these results are doubtful; see the notes after them.", "structure": {"cell": {"a": 9.028, "b": 8.73, "c": 9.019}, "sites": [["Sc", "8l", 0, 0.3037, 0.2463], ["Sc", "8m", 0.2081, 0, 0.1784], ["Sc", "8n", 0.2729, 0.3209, 0], ["Fe", "4g", 0, 0.1325, 0], ["Fe", "4i", 0, 0, 0.3795], ["Cu", "2b", 0, 0.5, 0.5], ["Cu", "2d", 0.5, 0, 0.5]], "relaxed_in": "r²SCAN", "starting_structure": "a calculated one from the Alexandria database"}, "values": {"magnetic_order": "ferromagnetic", "kind_of_order_is_decided_in_this_method": true, "net_moment_μB_per_formula_unit": 1.29, "magnetisation_T": 0.085, "site_moments_μB": {"Sc1": -0.17, "Sc2": -0.27, "Sc3": -0.32, "Fe1": 2.28, "Fe2": 2.08, "Cu1": -0.05, "Cu2": -0.04}, "spin_polarisation_at_fermi_level_percent": -14, "list_of_orders": [{"order": "parallel spins", "energy_meV_per_magnetic_atom": 0}, {"order": "spins opposed in none of the Fe2–Fe2 pairs at 2.17 Å, none of the Fe1–Fe2 pairs at 3.61 Å, all at 5.64 Å and none of the Fe1–Fe1 pairs at 6.42 Å", "energy_meV_per_magnetic_atom": 17.0}, {"order": "spins opposed in none of the Fe2–Fe2 pairs at 2.17 Å, none of the Fe1–Fe2 pairs at 3.61 Å, half at 5.64 Å and none of the Fe1–Fe1 pairs at 6.42 Å", "energy_meV_per_magnetic_atom": 19.0}, {"order": "spins opposed in all of the Fe2–Fe2 pairs at 2.17 Å, none of the Fe1–Fe2 pairs at 3.61 Å, half at 5.64 Å and none of the Fe1–Fe1 pairs at 6.42 Å", "energy_meV_per_magnetic_atom": 89}]}, "ground_state": {"method": "r²SCAN", "program": "dft", "energy_above_hull_meV_per_atom": 98}, "notes_on_the_results": {"notes": ["By their coarse meshes of k-points, the list's energies can be several meV off.", "The polarisation is averaged over about 0.1 eV, and is negative since it favours the minority spin.", "The opposed moments on Sc are too small to count in the order's name, and over 0.5 μB they would make it ferrimagnetic.", "This is the lowest state found from 26 collinear starts. The list's distances and energies, per Fe, are from rougher runs with fewer k-points, on the structure relaxed from parallel spins. With the two compared states relaxed and with the full k-points, the best other state lies 5.5 meV per Fe higher. The list leaves out further states, from +28 up.", "The best other state, which lay at +17.0 meV per Fe in the rougher runs, has relaxed into a structure that differs from the ground state's by a strain of up to 1.8% and shifts of up to 0.03 Å. A start with parallel spins that is relaxed from there reaches no clearly lower form."]}}